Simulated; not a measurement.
{"formula": "V6O13", "space_group": "Fmmm", "property": "surface energy and work function", "of": {"face": "(0 1 2)", "termination": "VO, with O at 0.33 Å and VO at 0.55 Å beneath it as cut"}, "method": {"name": "r²SCAN on a slab", "program": "dft", "known_error": "In our r²SCAN tests on four faces of Fe and Ni, work functions were 0.25 to 1.0 eV too low, and Fe's mean surface energy matched measurement; other magnets' are untested."}, "notes": ["The slab was started in the crystal's magnetic order, and no other was tried at the face.", "The surface stress is rough: in our test on one face of a metal, it went from 0.8 to 1.9 N/m with the mesh and the thickness.", "The moments are sizes, for each element's outermost atoms, however deep those lie. Each is within a sphere whose radius is about 0.4 of its atom's shortest bond, so a change in that bond at the face changes the value by that alone.", "The cut breaks 17.7 V–O (1.76 to 2.34 Å) bonds per nm², for the two new faces together.", "The slab's atoms weren't shaken in DFT, so any distortion that orders the orbitals at the face may have been missed. In our tests with a U on six faces whose ions have a choice of orbitals, shaking lowered two surface energies, by 12 and 23%.", "The slab is bare and stoichiometric. A learned potential (PET-OMat) chose its cut and starting positions, from which r²SCAN relaxed it, with its middle held. A reconstruction may have been missed, and no other thickness was tried.", "The remaining notes are on the crystal's structure and ground state.", "A real form can lie above another if it is made at high pressure or temperature. DFT can also misrank two forms, as r²SCAN puts rutile above anatase, and hcp Co above bcc.", "Without a U, r²SCAN can turn an insulating oxide or halide with moments into a metal.", "r²SCAN can give a metal moments that are too large, or that the real one lacks, and can choose the wrong order."], "caution": "Some of these results are doubtful; see the notes after them.", "structure": {"cell": {"a": 3.672, "b": 11.813, "c": 19.821}, "sites": [["V", "8h", 0, 0.1483, 0], ["V", "16m", 0, 0.147, 0.1818], ["O", "4a", 0, 0, 0], ["O", "8h", 0, 0.3214, 0], ["O", "8i", 0, 0, 0.1968], ["O", "16m", 0, 0.1517, 0.099], ["O", "16m", 0, 0.1766, 0.2985]], "relaxed_in": "r²SCAN", "starting_structure": "a calculated one from the Materials Project", "slab": {"atoms": 114, "thickness_A": 11.4, "surface_cell": {"a": 3.67, "b": 30.84, "gamma": 90.0}}}, "values": {"surface_energy_J_per_m2": 1.26, "work_function_eV": 5.22, "tensile_surface_stress_averaged_over_directions_N_per_m": 2.1, "outer_atoms_move_out_from_slab_middle_A": {"V": -0.15, "O": 0.11}, "moment_within_spheres_of_topmost_atoms_μB": {"V": 0.73}, "their_moment_within_spheres_in_the_crystal_μB": {"V": 0.44}}, "ground_state": {"method": "r²SCAN", "program": "dft", "energy_above_hull_meV_per_atom": 11, "magnetic_order": "antiferromagnetic", "kind_of_order_is_decided_in_this_method": false}, "notes_on_the_results": {"notes": ["Relaxed in a learned potential, the crystal itself gains a little by distorting, which may have lowered this surface energy by up to 0.08 J/m².", "In r²SCAN+U (U = 1 eV on V) the crystal is a metal. Here it's relaxed and cut without the U, which our slabs keep only for closed shells, or for magnets with a clear gap. The slab's d or f electrons may still have settled in other orbitals than the crystal's, which isn't checked directly.", "Another cut of this face gives 1.36 J/m².", "The remaining notes are on the crystal's structure and ground state.", "The crystal lies 11 meV per atom above another structure of this formula, one from the Materials Project in space group C2/m.", "The magnetic order is undecided, since the lowest states are too close to rank with confidence."]}, "run_times": {"this_property": ["The learned potential PET-OMat, first guess at the structure, which DFT may not use (38 atoms): 8 s on 4 vCPUs (Intel Xeon).", "The learned potential PET-OMat, screening and relaxations of candidate slabs, 8 runs: from 8 s (at most 96 atoms) to 9.0 min (at most 170 atoms, 8 faces) on 16 vCPUs (AMD EPYC), summing to 28 min.", "r²SCAN relaxation in a fixed cell, 5 runs (spin-polarised, cell with vacuum): from 5.7 min (152 atoms, 10 k-points, 10 steps) to 13 min (152 atoms, 12 k-points, 15 steps) on 32 vCPUs (AMD EPYC), summing to 47 min.", "r²SCAN relaxation in a fixed cell (114 atoms, 20 k-points, spin-polarised, cell with vacuum, 8 steps): 3.7 min on 16 vCPUs (AMD EPYC).", "r²SCAN single point, 6 runs (spin-polarised): from 5.8 min (152 atoms, 27 k-points, cell with vacuum) to 35 min (152 atoms, 30 k-points, cell with vacuum) on 32 vCPUs, summing to 83 min.", "r²SCAN single point, 3 runs (spin-polarised): from 4.0 min (38 atoms, 540 k-points) to 8.4 min (38 atoms, 690 k-points) on 16 vCPUs (AMD EPYC), summing to 18 min.", "Together these used 82 vCPU-hours.", "These runs were for 6 cuts of its faces together."]}}